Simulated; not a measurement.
{"step": "C2* → 2 C*", "face": "Al₃Ta(110)", "about": "Part of a network of reactions for the thermal atomic layer deposition of Al3Ta on itself. The slab was cut from the crystal at rev-vdW-DF2's lattice (a = 3.846, c = 8.550 Å), and is 8.1 Å thick, with its lowest 57% of atoms held and Al outermost. In rev-vdW-DF2 it had the lowest surface energy of 23 endings of 9 low-index faces that aren't polar, each in its smallest cell, at chemical potentials midway between those of the film's equilibria with its two neighbouring solids. In rev-vdW-DF2's tests of this slab with Cl, CO and an adatom, a finer k-mesh than the energies' moved an energy of adsorption by up to 0.01 eV (0.7%), a wider cell (where the site was the same) by 0.01 eV (0.6%), and more held layers by 0.04 eV (2.3%), where the percentages are of those energies' mean size.", "method": "Plane-wave PAW DFT in our DFT code. rev-vdW-DF2 made the structures and vibrations, from starts that learned potentials proposed, and r²SCAN+rVV10, optB88-vdW and RPBE are single points on those structures. optB88-vdW is close kin to rev-vdW-DF2, so their agreement shows little, and RPBE has no dispersion, so it binds large fragments too weakly. A star marks what is adsorbed. Each fragment is alone in its cell on a clean face, where a film that grows is crowded and rough. Energies are electronic, with no zero-point energy unless they say so. The slab is Al66Ta18, with its lowest 48 atoms held, in a cell of 1.40 nm² by 22.5 Å, with a dipole correction. Its k-mesh is 2×2 shifted for structures and 3×3 for energies, which are extrapolated from a Gaussian smearing of 0.2 eV. Each energy had a search for lower electronic states. rev-vdW-DF2's also tested for a magnet, and the other methods have spin only where it found one. Wavenumbers are with the slab held still, so by the reduced mass the stretch of a bond to one of its atoms is too low, by up to about half where that atom is much the lighter. Reactants and products are each at their lowest found, and apart, from runs that aren't among those timed here. Atoms count as bonded within 1.22 times the sum of their covalent radii plus 0.1 Å, and hollows of different stacking aren't told apart.", "search": "The learned potential PET-MAD began 18 scans and 40 guesses with the bonds half made, and refined the lowest, which it also tried at 24 other places. Another learned potential climbed from 32 copies of the lowest tops. DFT tried 3 of the lowest paths, and a lower one may exist. Moves between sites and conformers are taken to be faster than the step. One calculator jumped between all these structures, which is the likely cause of any warning on its trajectory's energy.", "known_errors": ["Against 15 barriers of small molecules on Ru, Rh, Ir and NiAl, derived from measurements (three are those of functionals that match molecular beams, one of them RPBE), the mean absolute error was 0.41 eV (46% of the mean size) in rev-vdW-DF2, 0.50 (55%) in r²SCAN+rVV10, 0.35 (39%) in optB88-vdW and 0.16 (18%) in RPBE. On average rev-vdW-DF2 put the 7 from the gas 0.56 eV (77%) too low, the 5 splittings on the surface 0.29 eV (31%) too low and the 3 recombinations 0.28 eV (22%) too high. In rev-vdW-DF2, 29 differences between them of over 0.2 eV (0.87 on average) were 58% off, and 86% had the right sign. So rev-vdW-DF2 missed our pass mark (0.2 eV and 25%, with differences under 50% off and 85% right in sign). RPBE met it. Trends between faces are barely tested. No measured case had a halogen, a precursor or a large ligand, or was on Mo or a silicide.", "No measured case had B, Si, P, a bare cluster or a C–C scission, and the error in an energy of formation grows with each atom.", "A random 162 steps were searched again on PET-MAD alone, about three times as hard and from another seed. In rev-vdW-DF2 its top was over 0.1 eV lower (about 14% of a typical barrier) in 24, and that much higher in 11. Only 10 of the lower ones were converged saddles that lead to the products, and those were at most 0.5 eV lower.", "As a test of the program alone, VASP made r²SCAN+rVV10 single points on the same structures for 1099 steps of smaller fragments without spin. Its barriers differed from our DFT code's by a mean 0.004 eV (0.6% of their mean size), and by at most 0.03."], "outcome": "The top is a saddle that was converged on DFT's forces, with a negative curvature along its mode. DFT relaxations from its two sides gave the structures before and after it. Those could stop at 0.05 eV/Å, so either may be a shelf and no true minimum.", "top_above_the_reactants_eV": {"rev-vdW-DF2": 2.26, "r²SCAN+rVV10": 2.44, "optB88-vdW": 2.21, "RPBE": 2.37, "range": "0.23 eV, 10% of their mean size (0.23 eV without RPBE)"}, "reaction_energy_eV": {"rev-vdW-DF2": 1.18, "r²SCAN+rVV10": 1.24, "optB88-vdW": 1.11, "RPBE": 1.36, "range": "0.25 eV, 20% of their mean size (0.13 eV without RPBE)", "signs": "agree"}, "rates": {"about": "By transition-state theory, at kT/h over the highest in free energy of the top and the two sides, with no tunnelling, diffusion or count of equivalent paths. Where two fragments meet, a constant is per site, and is to be multiplied by both coverages. The adsorbate's atoms vibrate harmonically on a rigid slab, with imaginary modes and those under 50 cm⁻¹ raised to that, which understates the entropy of what is loosely bound.", "°C": [200, 300, 400], "forward": {"rev-vdW-DF2_zero_point_change_to_the_top_eV": -0.06, "rev-vdW-DF2_prefactor_over_the_top_at_300_°C_per_s": "8.3e+12", "log10_rate_constant_per_s": {"rev-vdW-DF2": [-10.6, -6.4, -3.5], "r²SCAN+rVV10": [-12.5, -8.0, -4.9], "optB88-vdW": [-10.1, -6.0, -3.1], "RPBE": [-11.8, -7.4, -4.4], "range": [2.4, 2.0, 1.8], "range_without_RPBE": [2.4, 2.0, 1.8]}}, "backward": {"rev-vdW-DF2_zero_point_change_to_the_top_eV": -0.06, "rev-vdW-DF2_prefactor_over_the_top_at_300_°C_per_s": "1.6e+13", "log10_rate_constant_per_s": {"rev-vdW-DF2": [2.3, 4.3, 5.7], "r²SCAN+rVV10": [1.0, 3.2, 4.7], "optB88-vdW": [2.1, 4.1, 5.5], "RPBE": [3.0, 4.8, 6.1], "range": [2.0, 1.6, 1.4], "range_without_RPBE": [1.3, 1.1, 1.0]}}}, "in_rev-vdW-DF2": {"apart": {"C2*": "C to 2 Al and 1 Ta (×2)", "C*": "C to 3 Al and 1 Ta"}, "along_the_path": {"before": {"eV_against_the_top_on_the_structures_mesh": -0.88, "parting_C1–C2_Å": 1.44, "bonded": "C to 3 Al and 1 Ta (×2)"}, "top": {"eV_against_the_top_on_the_structures_mesh": 0.0, "parting_C1–C2_Å": 2.21, "bonded": "C to 3 Al and 1 Ta (×2)"}, "after": {"eV_against_the_top_on_the_structures_mesh": -0.55, "parting_C1–C2_Å": 2.91, "bonded": "C to 3 Al and 1 Ta (×2)"}}, "at_the_top": {"bonds_to_the_slab_Å": {"C1–Al(s)": [2.01, 2.05, 2.06], "C1–Ta(s)": [2.22], "C2–Al(s)": [2.01, 2.05, 2.06], "C2–Ta(s)": [2.22]}, "bader_charge_e": -4.2, "bader_charges_e": {"C1": -2.1, "C2": -2.1}, "work_function_eV": {"clean": 4.01, "with_it": 4.14}, "d_band_centre_of_the_bonded_atoms_when_clean_eV": 0.47, "largest_move_of_a_slab_atom_Å": 0.39, "wavenumbers_cm-1": "495i 318 392 412 466 478", "structure_Å": "C1 0.00 0.00 0.25; C2 2.21 -0.01 0.25; Ta(s) -1.62 0.00 -1.28; Al(s) 1.10 -0.01 -1.44; Al(s) -0.30 -2.03 0.21; Al(s) -0.30 2.03 0.21; Ta(s) 3.82 -0.01 -1.28; Al(s) 2.50 2.02 0.21; Al(s) 2.50 -2.04 0.21"}}, "run_times": ["a search for a fragment's poses with the learned potential PET-MAD (86 atoms): 276 s on 16 vCPUs (Intel Xeon).", "a search for a step's saddles with the learned potential PET-MAD (86 atoms): 908 s on 16 vCPUs (AMD EPYC).", "rev-vdW-DF2 search for a saddle and its ends in our DFT code, with the learned potential PET-MAD choosing the steps, 2 runs (86 atoms): 327 to 649 s each on 16 vCPUs (AMD EPYC, Intel Xeon).", "rev-vdW-DF2 relaxation of a slab in our DFT code (84 atoms): 35 s on 16 vCPUs (AMD EPYC).", "rev-vdW-DF2 single point on a slab in our DFT code, with a search for lower electronic states, 3 runs (84 to 86 atoms): 15 to 188 s each on 16 vCPUs (AMD EPYC).", "r²SCAN+rVV10 single point on a slab in our DFT code, with a search for lower electronic states, 2 runs (84 to 86 atoms): 89 to 712 s each on 16 vCPUs (AMD EPYC, Intel Xeon).", "optB88-vdW single point on a slab in our DFT code, with a search for lower electronic states, 2 runs (84 to 86 atoms): 43 to 61 s each on 16 vCPUs (AMD EPYC).", "RPBE single point on a slab in our DFT code, with a search for lower electronic states, 2 runs (84 to 86 atoms): 25 to 32 s each on 16 vCPUs (AMD EPYC).", "searches for saddles and their ends with a learned potential, and not DFT (86 atoms): 16 s on one shared H100.", "rev-vdW-DF2 force constants of an adsorbate by finite differences in our DFT code (86 atoms): 188 s on 16 vCPUs (AMD EPYC)."]}